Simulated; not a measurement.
{"material": "amorphous SiO₂/largely crystalline HfO₂ with an oxide layer of 75% Bi and 25% La", "family": "dipole layers between amorphous silica and largely crystalline hafnia", "design": {"dopant": "La", "codopant": "Bi", "share": 75}, "added_cations_1e14_per_cm2": {"Bi": 5.44, "La": 1.81}, "method": "Learned potentials made this structure. NEP89 quenched the two films, and PET-MAD relaxed them, and then, with every mass set to 25 u, melted the middle of the stack at 5000 K, held it at 3200 K for 4.5 ps, cooled it to 1400 K in 9 ps and then to 100 K, and relaxed it. r²SCAN at 500 eV (PAW, Γ point, dipole correction) then relaxed it for up to 12 steps, towards 0.12 eV/Å. Atoms tagged 0 stayed where the potentials put them, and those tagged 2 moved as one body. The undoped stacks' and crystalline oxides' values were calculated beforehand in the DFT code, with the same PAW files. A threshold shift is the vacuum step of a blank, which is the same stack with a layer of HfO₂, less this stack's.", "check_against_measurements": "This method missed its check: for six elements, differences between mean shifts were 0.32 V off, where 0.25 was allowed and predicting no change gives 0.44. That supports a large change's direction, and not its size. The other quantities are unchecked. No measured shift was compared for Bi.", "limits": "There is no silicon channel, gate metal or fixed charge, and the layer was put at the interface by hand. The potentials have no explicit long-range electrostatics. PET-MAD's energies favour large dipoles more than r²SCAN's do, so it probably exaggerates differences between layers. The slab's free faces can set its gap. The melt's height is fixed by an assumed volume for each oxide, which the added thickness mostly repeats.", "note": "This is one small glass. Its step scatters from glass to glass by 0.6 to 1.2 V, depending on the layer, so only the mean of many is a prediction. A state's shares are as the DFT code divides it among the atoms, and another division would give other shares.", "zero_of_the_shifts": "The blank only adds HfO₂ to HfO₂, which should shift nothing, yet its vacuum step lies 0.26 ± 0.05 V from that of the stack with no layer, for an unknown cause. So the zero of these shifts is unsure by about that much, and those from the blank were mostly more negative than the measured ones.", "threshold_shift_of_all_cells_V": {"mean": -0.705, "standard_error": 0.06, "cells": 126, "mean_from_the_stack_with_no_layer": -0.448}, "r2SCAN": {"vacuum_step_hafnia_less_silica_eV": -0.788, "slab_gap_eV": 3.113, "highest_filled_state_shares": {"O": 0.94, "Si": 0.0, "Hf": 0.06, "Bi": 0.0, "La": 0.0}, "lowest_empty_state_shares": {"O": 0.49, "Si": 0.02, "Hf": 0.05, "Bi": 0.42, "La": 0.02}, "threshold_shift_V": -1.139, "largest_force_left_eV_per_angstrom": 0.416, "dopants": {"Bi": {"effective_coordination_number": 3.65, "oxygen_bond_angstrom": 2.221, "share_of_its_oxygens_on_Si": 0.2, "share_of_its_oxygens_on_Hf": 0.8}, "La": {"effective_coordination_number": 5.81, "oxygen_bond_angstrom": 2.45, "share_of_its_oxygens_on_Si": 0.25, "share_of_its_oxygens_on_Hf": 0.67}}, "Si_O_Si_bridges": 45, "oxygens_on_one_Si": 6, "O_O_bonds": 0}, "structure_from_the_learned_potentials": {"cell_angstrom": [10.5, 10.5, 29.0], "elements": "O O O O Si O O Si Si Si O O Si O O O O Si Si O O O O O Si Si O Si O O O O O Si Si Si O Si Si Si Si O O O O O O Si O O O O O O O O O O Si Si Si O O Si O O Si O O O Si O O O O O Hf O O Hf O O O O Hf O O O O O O O Hf O Hf O Hf O O Hf O O Hf Hf Hf Hf O Hf Hf O O Hf O O Hf O O O O O O Hf Hf O Hf O O O O O Hf Hf Hf O O Hf O Hf O O Hf O O O O Bi O La O Bi O Bi O Bi O La Bi O O O Bi O O O", "tags": "10110100000110001001000101100101011111111000110110010101111011101001000121111222212212211111221112221112111221121212212121112112121222221221122211111111111111111111", "positions_angstrom": [[1.258, 6.429, 10.632], [8.428, 9.501, 7.164], [1.419, 2.381, 9.202], [7.836, 3.557, 14.137], [6.46, 1.243, 5.687], [4.682, 3.831, 12.326], [7.334, 5.438, 5.404], [0.918, 10.482, 6.201], [5.293, 10.36, 7.932], [8.407, 6.592, 5.862], [3.147, 2.494, 5.77], [9.265, 4.982, 12.396], [7.617, 8.295, 11.062], [2.041, 4.934, 5.74], [6.105, 4.55, 7.654], [6.341, 0.931, 7.28], [5.274, 10.476, 9.513], [0.314, 2.493, 8.014], [7.405, 8.448, 7.859], [2.005, 9.54, 9.699], [0.814, 1.424, 6.924], [8.409, 8.034, 5.032], [5.873, 8.886, 7.47], [4.306, 4.957, 9.972], [0.693, 5.272, 6.608], [5.425, 10.429, 11.101], [5.883, 1.447, 11.65], [3.574, 0.929, 5.815], [9.287, 2.164, 8.407], [5.534, 2.788, 9.409], [3.861, 0.274, 7.291], [3.929, 10.186, 11.651], [2.281, 0.068, 5.303], [0.554, 9.377, 8.959], [1.852, 6.921, 12.068], [8.93, 4.777, 13.988], [7.455, 3.92, 10.823], [0.318, 6.445, 9.312], [9.322, 1.414, 9.853], [8.452, 5.255, 11.013], [2.39, 9.922, 11.21], [7.872, 6.982, 7.355], [10.147, 10.115, 5.253], [5.003, 0.852, 5.017], [8.711, 8.91, 12.034], [10.311, 7.976, 9.226], [0.218, 3.897, 7.273], [6.646, 2.51, 10.547], [1.756, 0.903, 11.532], [9.927, 5.966, 5.837], [1.153, 6.205, 7.836], [8.054, 4.976, 16.892], [7.592, 0.254, 5.027], [3.233, 6.036, 12.102], [3.555, 4.084, 7.781], [7.782, 1.36, 10.255], [2.233, 3.584, 11.343], [7.546, 6.626, 11.195], [1.326, 2.338, 10.828], [6.264, 4.364, 6.022], [3.622, 4.578, 11.428], [10.072, 0.004, 9.597], [9.528, 5.485, 9.758], [4.898, 4.13, 8.694], [10.172, 2.271, 10.995], [6.743, 2.852, 5.572], [3.355, 4.049, 6.155], [8.412, 6.226, 14.587], [0.94, 9.397, 7.405], [4.732, 4.597, 5.467], [8.635, 9.6, 5.554], [7.589, 8.567, 9.459], [4.399, 9.497, 22.167], [8.751, 9.149, 15.227], [1.792, 3.835, 16.841], [2.097, 5.892, 18.87], [7.561, 6.021, 19.873], [7.168, 0.751, 23.927], [1.87, 9.495, 21.961], [0.628, 2.497, 23.55], [7.167, 7.753, 23.939], [5.523, 5.186, 14.957], [7.167, 4.246, 23.933], [4.724, 4.251, 23.976], [10.434, 9.828, 16.406], [4.724, 7.745, 23.978], [4.403, 2.499, 22.162], [0.117, 7.496, 16.387], [6.104, 0.135, 18.951], [5.873, 7.455, 19.453], [3.624, 4.248, 20.213], [8.326, 7.843, 20.425], [5.872, 2.498, 23.556], [9.646, 9.497, 22.17], [0.579, 6.229, 20.03], [6.751, 7.261, 16.466], [8.56, 3.021, 16.221], [4.726, 0.75, 23.978], [7.119, 6.006, 21.978], [5.871, 9.497, 23.559], [4.234, 5.672, 17.455], [8.736, 8.926, 17.748], [6.001, 4.887, 16.936], [0.622, 5.998, 23.552], [9.763, 2.599, 19.834], [9.535, 9.314, 19.665], [1.142, 1.938, 19.206], [3.284, 7.747, 22.447], [5.867, 5.998, 23.559], [8.466, 4.248, 20.392], [0.543, 9.926, 18.326], [8.532, 7.749, 22.46], [3.705, 0.595, 20.307], [7.117, 9.499, 21.974], [4.22, 6.067, 19.376], [4.401, 6.0, 22.159], [9.98, 4.251, 23.98], [6.085, 4.919, 19.044], [1.921, 7.751, 23.925], [1.601, 9.094, 15.225], [9.648, 6.001, 22.166], [8.782, 6.893, 16.798], [4.824, 9.232, 19.853], [3.604, 2.198, 18.245], [3.287, 4.249, 22.444], [4.797, 8.821, 15.337], [9.08, 0.71, 20.316], [1.874, 2.5, 21.961], [3.493, 7.744, 20.361], [1.921, 4.244, 23.918], [2.374, 0.469, 18.442], [3.289, 0.748, 22.444], [8.535, 4.25, 22.459], [9.981, 0.749, 23.979], [9.65, 2.501, 22.166], [0.626, 9.495, 23.551], [6.475, 2.95, 16.508], [8.538, 0.749, 22.456], [1.921, 0.746, 23.915], [1.632, 0.772, 16.537], [2.177, 3.7, 18.796], [1.871, 6.004, 21.965], [9.978, 7.746, 23.983], [7.123, 2.503, 21.972], [0.478, 8.14, 20.228], [3.42, 10.069, 14.417], [9.329, 6.29, 18.713], [6.531, 9.763, 16.714], [1.079, 6.633, 13.454], [5.239, 2.071, 19.656], [10.006, 4.182, 15.066], [6.307, 7.008, 14.372], [9.045, 2.584, 18.046], [1.843, 6.956, 15.42], [6.234, 9.11, 11.573], [5.603, 2.75, 14.105], [1.602, 2.505, 15.319], [0.554, 4.178, 19.998], [3.75, 9.503, 18.206], [2.044, 8.581, 12.077], [8.53, 0.052, 13.687], [6.659, 0.49, 14.565], [3.674, 1.675, 14.964], [9.539, 1.154, 15.7]]}, "structure_after_r2SCAN": {"cell_angstrom": [10.5, 10.5, 29.0], "elements": "O O O O Si O O Si Si Si O O Si O O O O Si Si O O O O O Si Si O Si O O O O O Si Si Si O Si Si Si Si O O O O O O Si O O O O O O O O O O Si Si Si O O Si O O Si O O O Si O O O O O Hf O O Hf O O O O Hf O O O O O O O Hf O Hf O Hf O O Hf O O Hf Hf Hf Hf O Hf Hf O O Hf O O Hf O O O O O O Hf Hf O Hf O O O O O Hf Hf Hf O O Hf O Hf O O Hf O O O O Bi O La O Bi O Bi O Bi O La Bi O O O Bi O O O", "tags": "10110100000110001001000101100101011111111000110110010101111011101001000121111222212212211111221112221112111221121212212121112112121222221221122211111111111111111111", "positions_angstrom": [[1.277, 6.371, 10.597], [8.428, 9.501, 7.164], [1.438, 2.374, 9.182], [7.476, 3.415, 13.82], [6.46, 1.243, 5.687], [4.885, 3.789, 11.993], [7.334, 5.438, 5.404], [0.918, 10.482, 6.201], [5.293, 10.36, 7.932], [8.407, 6.592, 5.862], [3.147, 2.494, 5.77], [9.203, 4.823, 12.282], [7.732, 8.297, 11.031], [2.041, 4.934, 5.74], [6.105, 4.55, 7.654], [6.341, 0.931, 7.28], [5.276, 10.431, 9.511], [0.314, 2.493, 8.014], [7.405, 8.448, 7.859], [1.968, 9.48, 9.703], [0.814, 1.424, 6.924], [8.409, 8.034, 5.032], [5.873, 8.886, 7.47], [4.317, 5.072, 9.876], [0.693, 5.272, 6.608], [5.432, 10.35, 11.094], [5.81, 1.371, 11.651], [3.574, 0.929, 5.815], [9.287, 2.164, 8.407], [5.448, 2.758, 9.409], [3.861, 0.274, 7.291], [3.952, 9.977, 11.629], [2.281, 0.068, 5.303], [0.516, 9.372, 8.961], [1.852, 6.806, 12.056], [8.646, 4.558, 13.791], [7.379, 3.985, 10.662], [0.321, 6.433, 9.297], [9.296, 1.432, 9.871], [8.424, 5.238, 10.915], [2.394, 9.825, 11.206], [7.872, 6.982, 7.355], [10.147, 10.115, 5.253], [5.003, 0.852, 5.017], [8.916, 8.895, 11.876], [10.295, 7.957, 9.216], [0.218, 3.897, 7.273], [6.54, 2.562, 10.606], [1.835, 0.854, 11.497], [9.927, 5.966, 5.837], [1.153, 6.205, 7.836], [7.642, 4.698, 16.62], [7.592, 0.254, 5.027], [3.297, 5.997, 12.053], [3.555, 4.084, 7.781], [7.763, 1.458, 10.324], [2.327, 3.539, 11.299], [7.578, 6.632, 11.162], [1.383, 2.294, 10.805], [6.264, 4.364, 6.022], [3.689, 4.579, 11.312], [10.027, 0.007, 9.572], [9.524, 5.472, 9.691], [4.898, 4.13, 8.694], [10.232, 2.23, 11.0], [6.743, 2.852, 5.572], [3.355, 4.049, 6.155], [8.117, 6.02, 14.346], [0.94, 9.397, 7.405], [4.732, 4.597, 5.467], [8.635, 9.6, 5.554], [7.577, 8.568, 9.439], [3.954, 9.223, 21.778], [8.596, 8.935, 14.929], [1.475, 3.6, 16.441], [1.648, 5.597, 18.474], [7.131, 5.753, 19.499], [6.723, 0.476, 23.537], [1.425, 9.221, 21.571], [0.183, 2.223, 23.16], [6.722, 7.479, 23.549], [5.056, 5.135, 14.609], [6.722, 3.972, 23.543], [4.279, 3.977, 23.586], [10.308, 9.307, 16.142], [4.279, 7.471, 23.588], [3.958, 2.225, 21.772], [-0.179, 7.097, 16.169], [5.78, -0.037, 18.753], [5.482, 7.249, 19.107], [3.173, 3.994, 19.822], [7.936, 7.569, 20.043], [5.428, 2.224, 23.166], [9.201, 9.222, 21.78], [0.131, 5.899, 19.669], [6.436, 7.032, 16.166], [7.966, 2.719, 15.901], [4.281, 0.475, 23.588], [6.674, 5.732, 21.588], [5.426, 9.223, 23.169], [3.817, 5.775, 17.067], [8.484, 8.603, 17.445], [5.586, 4.911, 16.572], [0.177, 5.724, 23.162], [9.322, 2.294, 19.428], [9.227, 9.019, 19.366], [0.684, 1.655, 18.691], [2.84, 7.473, 22.057], [5.422, 5.724, 23.169], [8.015, 3.956, 19.997], [0.289, 9.611, 18.044], [8.087, 7.475, 22.071], [3.297, 0.344, 19.941], [6.672, 9.225, 21.584], [3.752, 5.873, 19.028], [3.957, 5.725, 21.769], [9.535, 3.977, 23.59], [5.569, 4.734, 18.688], [1.476, 7.476, 23.535], [1.619, 8.452, 15.37], [9.203, 5.727, 21.776], [8.452, 6.574, 16.477], [4.504, 9.003, 19.557], [3.21, 1.952, 17.899], [2.843, 3.974, 22.054], [4.829, 8.87, 14.897], [8.699, 0.419, 19.943], [1.429, 2.226, 21.571], [3.069, 7.543, 19.973], [1.476, 3.97, 23.528], [2.093, 0.188, 18.112], [2.844, 0.474, 22.054], [8.091, 3.975, 22.069], [9.536, 0.475, 23.589], [9.205, 2.227, 21.776], [0.181, 9.221, 23.161], [5.889, 2.954, 16.236], [8.093, 0.474, 22.066], [1.476, 0.471, 23.525], [1.538, 0.333, 16.097], [1.742, 3.399, 18.421], [1.426, 5.73, 21.576], [9.534, 7.472, 23.593], [6.678, 2.229, 21.582], [0.096, 7.789, 19.937], [2.999, 9.824, 14.408], [8.928, 5.968, 18.398], [6.344, 9.574, 16.592], [1.106, 6.354, 13.392], [4.857, 1.912, 19.323], [9.602, 3.894, 14.935], [6.001, 6.9, 14.008], [8.477, 2.181, 17.687], [1.658, 6.282, 15.489], [6.362, 9.128, 11.612], [5.184, 2.604, 13.938], [1.086, 2.218, 14.937], [0.118, 3.857, 19.631], [3.544, 9.31, 17.821], [1.984, 8.486, 12.086], [8.425, 0.05, 13.624], [6.848, 0.85, 14.962], [3.214, 1.616, 14.493], [9.573, 0.889, 15.341]]}, "run_times": ["melt and quench of 2 cells with the learned potential PET-MAD, 64 runs (164 atoms): 2,636 to 8,797 s each on 4 vCPUs (AMD EPYC, Intel Xeon).", "r²SCAN relaxation, 127 runs (164 atoms): 116 to 1,249 s each on 16 vCPUs (AMD EPYC, Intel Xeon).", "HSE06 single point, 4 runs (164 atoms): 659 to 1,110 s each on 16 vCPUs (Intel Xeon)."]}